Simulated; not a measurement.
{"formula": "Na2Zn(SO4)2·4H2O", "space_group": "P2_1/c", "property": "elastic stiffness", "method": {"name": "r²SCAN, from the stresses under strains of about 1% with the atoms relaxed, at 0 K", "program": "dft", "known_error": "In our tests of r²SCAN on semiconductors and insulators without moments, the bulk modulus was typically 6% from the measured one (167 crystals), and the shear modulus 4%, mostly too high (57)."}, "notes": ["The constants are the independent ones, in Voigt's notation, with x along a and y in the plane of a and b.", "The first three moduli are a polycrystal's, as Hill's means of Reuss's and Voigt's bounds, and they give the sound speeds and the Debye temperature. The hydrostatic bulk modulus is a single crystal's, in the limit of zero pressure. The minimum conductivity is Cahill's estimate of what vibrations alone would carry in the same solid fully disordered, at high temperature, and isn't the crystal's.", "An elastically stable crystal can still have unstable vibrations.", "The remaining notes are on the crystal's structure and ground state.", "The gap in r²SCAN is typically 20 to 30% too narrow, by our tests."], "values": {"bulk_modulus_GPa": 39.3, "shear_modulus_GPa": 21.9, "young_modulus_GPa": 55.3, "poisson_ratio": 0.27, "elastically_stable": true, "elastic_constants_GPa": {"C11": 62.2, "C12": 28.5, "C13": 28.4, "C22": 60.9, "C23": 20.8, "C33": 76.6, "C44": 21.9, "C55": 20.8, "C66": 29.0, "C15": -1.9, "C25": -1.6, "C35": 2.7, "C46": -4.3}, "density_g_per_cm3": 2.55, "hydrostatic_bulk_modulus_GPa": 39.2, "bulk_modulus_bounds_GPa": [39.2, 39.5], "shear_modulus_bounds_GPa": [21.3, 22.5], "universal_anisotropy_index": 0.29, "bulk_over_shear_modulus": 1.8, "young_moduli_along_x_y_z_GPa": [43.7, 46.8, 61.7], "linear_compressibilities_along_x_y_z_per_TPa": [8.13, 10.2, 7.26], "longitudinal_sound_speed_km_per_s": 5.18, "transverse_sound_speed_km_per_s": 2.93, "mean_sound_speed_km_per_s": 3.26, "debye_temperature_K": 453, "minimum_lattice_thermal_conductivity_W_per_m_K": 1.3}, "structure": {"cell": {"a": 5.468, "b": 8.221, "c": 11.028, "beta": 99.56}, "sites": [["Na", "4e", 0.1214, 0.0728, 0.3639], ["Zn", "2a", 0, 0, 0], ["H", "4e", 0.2205, 0.6375, 0.3421], ["H", "4e", 0.2372, 0.7231, 0.0125], ["H", "4e", 0.233, 0.0531, 0.8189], ["H", "4e", 0.3253, 0.6969, 0.6378], ["S", "4e", 0.3791, 0.213, 0.6369], ["O", "4e", 0.1226, 0.5364, 0.3349], ["O", "4e", 0.1755, 0.7155, 0.5773], ["O", "4e", 0.2145, 0.0839, 0.5795], ["O", "4e", 0.3224, 0.1297, 0.0729], ["O", "4e", 0.3569, 0.2291, 0.7695], ["O", "4e", 0.3563, 0.673, 0.8692]], "relaxed_in": "r²SCAN", "starting_structure": "a measured one from the Crystallography Open Database"}, "ground_state": {"method": "r²SCAN", "program": "dft", "energy_above_hull_meV_per_atom": 0, "magnetic_order": "none"}, "run_times": {"this_property": ["r²SCAN relaxation in a fixed cell for the elastic constants, 9 runs (50 atoms, 40 k-points): from 17 s to 1.8 min (both of those: 7 steps) on 16 vCPUs, summing to 5.8 min."]}}